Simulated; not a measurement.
{"formula": "KTlS", "space_group": "P2_1/m", "property": "orbital make-up of the electronic states", "method": {"name": "r²SCAN+rVV10, with Löwdin's projections of the states", "program": "our DFT code", "known_error": "In our tests on 61 crystals, our DFT code and VASP agreed within 0.05 eV on a centre and 1 point on a share nine times in ten, but another choice of orbitals often changes a share by 10 to 60% of itself, and typically moves a centre by 0.1 eV, or by 0.3 for an early metal's d and 0.7 for a metal's p."}, "notes": ["Our DFT code projects the states on free atoms' orbitals, made orthogonal by Löwdin's method, and our own script averages over energy, so counts and shares are approximate.", "A shell's centre is the mean energy of the middle 80% of its filled states, over all its element's atoms, and its marks are the means around their 10% and 90% points. Its count includes its share of the bonds, so a formally empty shell has one too.", "Energies are from the valence-band top, and states are counted down to −17 eV. A shell may have gaps between its marks, so its centre is a mean and needn't be a level. Weight in a distant band can pull a mark far out, and the centre too.", "The shares of the highest filled and the lowest empty state are means over any states that are degenerate with them. Those within 0.3 eV can differ, since a flatter band nearby can outweigh that state.", "The rest of the states lies in shells that aren't named, such as most elements' outer s, or in no orbital, as between the atoms. Most metals' empty p shells aren't projected on, so their neighbours' counts and shares take in part of that weight.", "These states are calculated without spin–orbit coupling, which would split Tl 6p.", "The remaining notes are on the crystal's structure and ground state.", "The gap in r²SCAN+rVV10 is typically 20 to 30% too narrow, by our tests.", "With spin–orbit coupling a gap in r²SCAN+rVV10 is usually too narrow, so it needn't be nearer the real one than the gap without."], "structure": {"cell": {"a": 6.059, "b": 4.469, "c": 7.441, "beta": 114.06}, "sites": [["K", "2e", 0.2156, 0.25, 0.4118], ["Tl", "2e", 0.2165, 0.25, 0.9252], ["S", "2e", 0.6406, 0.25, 0.2654]], "relaxed_in": "r²SCAN+rVV10", "starting_structure": "a calculated one from the Alexandria database"}, "values": {"filled_shells": {"K 3p": {"electrons_per_atom": 6.0, "centre_eV": -13.89, "lower_mark_eV": -14.0, "upper_mark_eV": -13.7}, "Tl 6s": {"electrons_per_atom": 1.7, "centre_eV": -4.78, "lower_mark_eV": -6.2, "upper_mark_eV": -0.7}, "Tl 6p": {"electrons_per_atom": 1.2, "centre_eV": null, "lower_mark_eV": null, "upper_mark_eV": -0.8}, "S 3p": {"electrons_per_atom": 4.9, "centre_eV": -1.65, "lower_mark_eV": -3.9, "upper_mark_eV": -0.6}}, "shares_within_0.3_eV_of_the_valence_band_top_percent": {"S 3p": 68, "Tl 6s": 21, "Tl 6p": 7, "the rest": 4}, "shares_within_0.3_eV_of_the_conduction_band_bottom_percent": {"Tl 6p": 63, "Tl 6s": 7, "S 3p": 5, "the rest": 25}, "shares_of_the_highest_filled_state_percent": {"S 3p": 70, "Tl 6s": 22, "Tl 6p": 5, "the rest": 3}, "shares_of_the_lowest_empty_state_percent": {"Tl 6p": 59, "S 3p": 4, "Tl 6s": 2, "the rest": 35}}, "ground_state": {"method": "r²SCAN+rVV10", "program": "our DFT code", "energy_above_hull_meV_per_atom": 0, "magnetic_order": "none"}, "notes_on_the_results": {"notes": ["Part of Tl 6p lies far down, among the s bands, which pull its lower mark down to −11.9 eV, and can pull its centre too, which comes out at −3.17 eV, so neither is given as a value.", "The highest energy at which K 3p holds most of the states is −13.70 eV, and the next band begins 1.50 eV above that."]}, "run_times": {"this_property": ["Our DFT code, r²SCAN+rVV10 single point with density of states (6 atoms, 120 k-points, 1,040-point k-mesh for the density of states): 12 s on 16 vCPUs (AMD EPYC)."]}}